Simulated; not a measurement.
{"material": "amorphous SiO₂/largely crystalline HfO₂ with an oxide layer of 50% Tb and 50% W", "family": "dipole layers between amorphous silica and largely crystalline hafnia", "design": {"dopant": "W", "codopant": "Tb", "share": 50}, "added_cations_1e14_per_cm2": {"Tb": 3.63, "W": 3.63}, "method": "Learned potentials made this structure. NEP89 quenched the two films, and PET-MAD relaxed them, and then, with every mass set to 25 u, melted the middle of the stack at 5000 K, held it at 3200 K for 4.5 ps, cooled it to 1400 K in 9 ps and then to 100 K, and relaxed it. r²SCAN in our DFT code at 500 eV (PAW, Γ point, dipole correction) then relaxed it for up to 12 steps, towards 0.12 eV/Å. Atoms tagged 0 stayed where the potentials put them, and those tagged 2 moved as one body. The undoped stacks' and crystalline oxides' values were calculated beforehand in our DFT code, with the same PAW files. A threshold shift is the vacuum step of a blank, which is the same stack with a layer of HfO₂, less this stack's. The learned potential is poor for open 4f shells, so it melted Y in place of Tb, and only the DFT relaxation tells the two apart. There Tb is trivalent, with its 4f electrons held in the core, so their levels are left out of the gap.", "check_against_measurements": "This method missed its check: for six elements, differences between mean shifts were 0.32 V off, where 0.25 was allowed and predicting no change gives 0.44. That supports a large change's direction, and not its size. The other quantities are unchecked. No measured shift was compared for Tb. No measured shift was compared for W.", "limits": "There is no silicon channel, gate metal or fixed charge, and the layer was put at the interface by hand. The potentials have no explicit long-range electrostatics. PET-MAD's energies favour large dipoles more than r²SCAN's do, so it probably exaggerates differences between layers. The slab's free faces can set its gap. The melt's height is fixed by an assumed volume for each oxide, which the added thickness mostly repeats.", "note": "This is one small glass. Its step scatters from glass to glass by 0.6 to 1.2 V, depending on the layer, so only the mean of many is a prediction. A state's shares are as our DFT code divides it among the atoms, and another division would give other shares.", "caution": "Some of these results are doubtful; see the notes after them.", "zero_of_the_shifts": "The blank only adds HfO₂ to HfO₂, which should shift nothing, yet its vacuum step lies 0.26 ± 0.05 V from that of the stack with no layer, for an unknown cause. So the zero of these shifts is unsure by about that much, and those from the blank were mostly more negative than the measured ones. This layer's mean shift is negative from the blank and positive from the stack with no layer, so the calculation doesn't show which way it moves a threshold.", "threshold_shift_of_all_cells_V": {"mean": -0.208, "standard_error": 0.063, "cells": 125, "mean_from_the_stack_with_no_layer": 0.048}, "r2SCAN": {"vacuum_step_hafnia_less_silica_eV": -1.012, "slab_gap_eV": 3.228, "highest_filled_state_shares": {"O": 0.95, "Si": 0.0, "Hf": 0.04, "W": 0.0, "Tb": 0.0}, "lowest_empty_state_shares": {"O": 0.39, "Si": 0.0, "Hf": 0.03, "W": 0.55, "Tb": 0.04}, "threshold_shift_V": -0.648, "largest_force_left_eV_per_angstrom": 1.396, "dopants": {"Tb": {"effective_coordination_number": 5.55, "oxygen_bond_angstrom": 2.269, "share_of_its_oxygens_on_Si": 0.05, "share_of_its_oxygens_on_Hf": 0.6}, "W": {"effective_coordination_number": 4.51, "oxygen_bond_angstrom": 1.834, "share_of_its_oxygens_on_Si": 0.05, "share_of_its_oxygens_on_Hf": 0.53}}, "Si_O_Si_bridges": 48, "oxygens_on_one_Si": 1, "O_O_bonds": 0}, "structure_from_the_learned_potentials": {"cell_angstrom": [10.5, 10.5, 30.0], "elements": "O O O O O O Si O O O O Si O Si O O O O O O Si Si O O O Si O O Si Si O O Si O O O Si Si O O O Si O Si O Si O O O O O Si Si Si O O Si Si O Si O Si O Si O O O Si O O O Si O Hf Hf O O Hf O Hf Hf O O Hf O O Hf O O O O O Hf Hf Hf O O O O O O Hf O Hf O O O Hf O Hf O Hf Hf Hf O O Hf O O O O O O Hf O O O O O O O O Hf O O O Hf Hf O O Hf Hf O O W Tb O Tb O O O O Tb O W O Tb O O W O O O O O W O O O O", "tags": "01110010100100101010101110010100001011001011010001100111001001001101110112221122112222222111111122212222122211122111112121111222112112212122211111111111111111111111111111", "positions_angstrom": [[5.513, 0.102, 5.493], [9.786, 0.663, 9.848], [0.06, 6.412, 12.099], [6.312, 7.113, 10.203], [1.048, 9.253, 6.256], [4.401, 6.578, 8.381], [4.332, 3.582, 9.632], [0.268, 1.223, 5.451], [5.832, 1.056, 12.346], [9.171, 1.807, 7.438], [7.974, 6.078, 5.323], [4.611, 2.175, 12.418], [6.774, 4.021, 6.302], [9.333, 6.546, 8.065], [8.288, 0.269, 11.966], [2.059, 8.61, 8.57], [9.734, 8.804, 11.13], [5.366, 3.629, 8.383], [9.367, 6.646, 9.689], [2.837, 3.448, 8.943], [5.132, 7.682, 9.275], [8.251, 4.642, 6.102], [4.442, 5.008, 10.459], [8.054, 6.94, 12.056], [3.139, 1.634, 16.358], [6.03, 10.327, 8.507], [4.247, 4.987, 6.339], [6.497, 0.053, 10.021], [10.263, 1.562, 8.59], [2.552, 8.835, 10.076], [8.074, 7.434, 7.51], [4.642, 2.486, 6.084], [9.298, 1.867, 5.818], [9.106, 3.44, 5.38], [0.497, 0.414, 12.22], [2.879, 0.58, 5.992], [6.721, 10.466, 11.628], [1.548, 6.201, 11.456], [4.71, 0.629, 7.966], [7.489, 8.835, 5.396], [2.11, 7.177, 17.476], [4.408, 0.924, 6.376], [1.806, 7.704, 10.932], [1.938, 1.014, 11.653], [7.22, 0.104, 7.453], [4.324, 5.257, 12.058], [5.75, 8.758, 8.27], [9.016, 5.047, 7.491], [2.831, 7.26, 6.436], [1.585, 2.472, 11.053], [2.34, 10.35, 10.575], [1.318, 0.357, 6.372], [1.547, 7.996, 7.162], [1.49, 3.527, 9.835], [2.816, 5.799, 12.382], [1.351, 5.057, 10.331], [7.268, 7.373, 6.077], [4.265, 6.544, 6.759], [6.357, 8.941, 12.194], [5.257, 3.793, 6.771], [1.049, 0.831, 7.909], [6.517, 7.365, 11.779], [5.643, 7.14, 6.117], [7.098, 10.354, 5.841], [4.554, 2.4, 10.705], [4.122, 8.485, 10.246], [0.276, 7.023, 7.445], [9.723, 10.421, 11.298], [5.417, 6.427, 12.586], [0.184, 3.07, 9.022], [8.124, 0.929, 5.179], [9.431, 7.209, 11.22], [2.26, 9.927, 21.035], [0.418, 1.868, 24.39], [0.419, 7.123, 24.388], [5.671, 3.021, 24.812], [9.861, 7.133, 18.235], [3.943, 0.949, 20.688], [9.172, 8.272, 24.813], [9.17, 9.708, 23.284], [0.464, 0.81, 20.674], [2.109, 2.017, 20.88], [2.164, 8.27, 24.814], [7.418, 7.124, 24.393], [7.418, 0.618, 22.804], [3.918, 0.618, 22.801], [2.169, 4.457, 23.291], [5.669, 8.272, 24.821], [9.169, 5.83, 24.762], [5.701, 2.063, 20.891], [0.409, 4.416, 19.319], [1.82, 7.164, 20.456], [2.315, 8.719, 19.303], [5.639, 3.487, 19.3], [7.459, 0.995, 20.722], [2.425, 6.452, 15.042], [7.422, 3.345, 22.997], [3.919, 5.87, 22.806], [0.422, 5.861, 22.809], [9.162, 9.966, 21.169], [0.42, 3.335, 22.999], [3.918, 7.12, 24.393], [5.666, 0.58, 24.758], [2.168, 9.705, 23.283], [5.695, 7.213, 21.03], [0.419, 8.585, 22.99], [2.171, 5.828, 24.763], [5.67, 4.461, 23.287], [7.181, 2.063, 18.854], [5.712, 8.661, 19.575], [9.286, 7.201, 20.815], [5.668, 9.709, 23.289], [9.172, 4.459, 23.29], [7.418, 6.012, 20.675], [5.63, 4.718, 21.1], [7.417, 10.037, 19.31], [4.05, 10.371, 17.004], [5.628, 10.006, 21.143], [2.167, 3.017, 24.819], [0.93, 1.64, 18.619], [3.919, 3.343, 23.002], [7.314, 4.722, 19.118], [2.221, 4.711, 21.141], [3.93, 6.102, 20.701], [9.288, 1.923, 20.449], [9.168, 0.578, 24.757], [3.92, 8.592, 23.004], [0.418, 0.611, 22.805], [9.229, 4.805, 16.748], [0.555, 0.091, 15.692], [7.418, 5.871, 22.809], [4.019, 10.097, 19.089], [9.019, 8.681, 19.494], [9.169, 3.02, 24.816], [5.667, 5.83, 24.761], [5.041, 2.199, 14.227], [7.419, 1.874, 24.386], [0.311, 5.81, 20.744], [7.418, 8.592, 23.002], [2.167, 0.576, 24.755], [3.918, 1.87, 24.387], [2.258, 3.495, 19.35], [2.015, 9.773, 17.466], [3.666, 4.232, 15.397], [9.215, 6.56, 16.65], [5.536, 7.719, 15.735], [9.064, 4.712, 21.197], [7.405, 0.488, 17.328], [7.352, 7.512, 19.179], [5.76, 9.102, 17.379], [2.058, 4.332, 17.375], [4.636, 6.203, 16.856], [1.66, 8.472, 15.644], [4.007, 7.601, 19.277], [4.511, 2.706, 15.842], [3.173, 1.324, 12.655], [9.066, 3.418, 18.693], [5.552, 3.471, 17.132], [5.585, 1.0, 16.4], [2.909, 5.722, 16.592], [0.352, 9.756, 19.247], [3.918, 2.245, 19.08], [7.622, 7.148, 16.089], [4.592, 3.836, 12.718], [3.793, 9.062, 15.509], [0.163, 0.358, 17.392], [9.245, 9.609, 17.419], [3.914, 4.783, 19.189], [9.34, 1.65, 17.154], [10.325, 7.179, 15.43]]}, "structure_after_r2SCAN": {"cell_angstrom": [10.5, 10.5, 30.0], "elements": "O O O O O O Si O O O O Si O Si O O O O O O Si Si O O O Si O O Si Si O O Si O O O Si Si O O O Si O Si O Si O O O O O Si Si Si O O Si Si O Si O Si O Si O O O Si O O O Si O Hf Hf O O Hf O Hf Hf O O Hf O O Hf O O O O O Hf Hf Hf O O O O O O Hf O Hf O O O Hf O Hf O Hf Hf Hf O O Hf O O O O O O Hf O O O O O O O O Hf O O O Hf Hf O O Hf Hf O O W Tb O Tb O O O O Tb O W O Tb O O W O O O O O W O O O O", "tags": "01110010100100101010101110010100001011001011010001100111001001001101110112221122112222222111111122212222122211122111112121111222112112212122211111111111111111111111111111", "positions_angstrom": [[5.513, 0.102, 5.493], [9.739, 0.682, 9.834], [0.094, 6.537, 12.2], [6.295, 7.06, 10.208], [1.048, 9.253, 6.256], [4.401, 6.578, 8.381], [4.327, 3.519, 9.634], [0.268, 1.223, 5.451], [5.824, 1.041, 12.314], [9.171, 1.807, 7.438], [7.974, 6.078, 5.323], [4.529, 2.06, 12.49], [6.774, 4.021, 6.302], [9.333, 6.546, 8.065], [8.247, 0.202, 11.96], [2.059, 8.61, 8.57], [9.744, 8.799, 11.021], [5.366, 3.629, 8.383], [9.406, 6.576, 9.699], [2.837, 3.448, 8.943], [5.14, 7.68, 9.276], [8.251, 4.642, 6.102], [4.419, 4.949, 10.467], [8.072, 6.96, 12.034], [1.705, 0.362, 15.601], [6.03, 10.327, 8.507], [4.247, 4.987, 6.339], [6.489, 0.058, 10.011], [10.263, 1.562, 8.59], [2.554, 8.771, 10.074], [8.074, 7.434, 7.51], [4.642, 2.486, 6.084], [9.298, 1.867, 5.818], [9.106, 3.44, 5.38], [0.404, 0.39, 12.201], [2.879, 0.58, 5.992], [6.69, 10.434, 11.618], [1.586, 6.154, 11.562], [4.71, 0.629, 7.966], [7.489, 8.835, 5.396], [0.425, 5.777, 16.793], [4.408, 0.924, 6.376], [1.878, 7.582, 10.91], [1.834, 0.92, 11.612], [7.22, 0.104, 7.453], [4.369, 5.157, 12.051], [5.75, 8.758, 8.27], [9.016, 5.047, 7.491], [2.831, 7.26, 6.436], [1.557, 2.38, 11.003], [2.234, 10.258, 10.552], [1.318, 0.357, 6.372], [1.547, 7.996, 7.162], [1.489, 3.487, 9.85], [2.89, 5.782, 12.517], [1.354, 4.964, 10.511], [7.268, 7.373, 6.077], [4.265, 6.544, 6.759], [6.303, 8.91, 12.145], [5.257, 3.793, 6.771], [1.049, 0.831, 7.909], [6.514, 7.342, 11.782], [5.643, 7.14, 6.117], [7.098, 10.354, 5.841], [4.484, 2.378, 10.757], [4.134, 8.489, 10.246], [0.276, 7.023, 7.445], [9.664, 10.408, 11.267], [5.415, 6.364, 12.579], [0.189, 3.083, 9.002], [8.124, 0.929, 5.179], [9.44, 7.224, 11.192], [0.549, 8.449, 20.394], [-1.311, 0.383, 23.782], [-1.31, 5.638, 23.78], [3.942, 1.536, 24.204], [8.208, 5.677, 17.682], [2.206, -0.556, 20.076], [7.443, 6.788, 24.205], [7.44, 8.223, 22.676], [-1.233, -0.666, 20.059], [0.386, 0.553, 20.273], [0.434, 6.786, 24.206], [5.689, 5.64, 23.785], [5.689, -0.866, 22.196], [2.189, -0.866, 22.194], [0.44, 2.972, 22.684], [3.94, 6.787, 24.213], [7.44, 4.346, 24.154], [3.979, 0.56, 20.381], [-1.283, 2.955, 18.691], [0.11, 5.703, 19.789], [0.608, 7.26, 18.587], [3.916, 2.026, 18.884], [5.746, -0.502, 20.116], [0.693, 4.936, 14.377], [5.693, 1.86, 22.389], [2.19, 4.385, 22.198], [-1.307, 4.377, 22.201], [7.44, 8.482, 20.56], [-1.309, 1.851, 22.391], [2.189, 5.636, 23.785], [3.937, -0.904, 24.15], [0.438, 8.221, 22.675], [3.961, 5.75, 20.38], [-1.311, 7.101, 22.382], [0.442, 4.344, 24.155], [3.941, 2.976, 22.679], [5.427, 0.589, 18.295], [3.983, 7.202, 18.907], [7.559, 5.736, 20.22], [3.939, 8.224, 22.681], [7.443, 2.974, 22.682], [5.704, 4.581, 20.083], [3.903, 3.264, 20.56], [5.712, 8.566, 18.681], [2.324, 9.065, 16.278], [3.886, 8.506, 20.505], [0.438, 1.533, 24.212], [-0.736, 0.161, 17.995], [2.19, 1.859, 22.394], [5.58, 3.258, 18.584], [0.48, 3.246, 20.538], [2.165, 4.679, 20.096], [7.574, 0.429, 19.848], [7.438, -0.907, 24.149], [2.19, 7.108, 22.396], [-1.311, -0.873, 22.197], [7.497, 3.341, 16.198], [-1.195, -1.33, 15.02], [5.688, 4.386, 22.201], [2.275, 8.665, 18.398], [7.312, 7.216, 18.893], [7.44, 1.535, 24.209], [3.938, 4.345, 24.153], [4.637, 1.828, 14.17], [5.69, 0.39, 23.778], [-1.398, 4.344, 20.126], [5.689, 7.108, 22.394], [0.438, -0.909, 24.147], [2.188, 0.386, 23.78], [0.548, 2.032, 18.718], [0.299, 8.378, 16.763], [2.137, 2.861, 14.775], [7.5, 5.095, 16.119], [3.872, 6.38, 15.027], [7.364, 3.235, 20.577], [5.712, -0.937, 16.696], [5.644, 6.06, 18.564], [4.043, 7.774, 16.704], [0.423, 2.91, 16.744], [2.94, 4.892, 16.211], [-0.062, 7.018, 14.876], [2.283, 6.159, 18.646], [3.2, 1.495, 15.287], [3.065, 1.17, 12.602], [7.332, 1.976, 18.135], [3.861, 2.134, 16.762], [3.986, -0.389, 15.548], [1.246, 4.305, 15.946], [-1.355, 8.295, 18.611], [2.232, 0.786, 18.525], [5.906, 5.73, 15.64], [4.616, 3.775, 12.806], [2.07, 7.725, 14.824], [-1.541, -1.099, 16.742], [7.556, 8.15, 16.789], [2.207, 3.329, 18.638], [7.654, 0.215, 16.572], [8.592, 5.688, 14.866]]}, "notes_on_the_results": {"known_limit": "Where our DFT code holds a lanthanide's 4f shell in the core, it uses pslibrary's PAW files with an added f projector. That projector was set by agreement with VASP, so a repeat in VASP isn't wholly independent. "}, "run_times": ["melt and quench of 2 cells with the learned potential PET-MAD, 64 runs (170 atoms): 2,822 to 5,839 s each on 4 vCPUs (AMD EPYC, Intel Xeon).", "r²SCAN relaxation in our DFT code, 128 runs (170 atoms): 163 to 1,241 s each on 16 vCPUs (AMD EPYC, Intel Xeon).", "HSE06 single point in our DFT code, 3 runs (170 atoms): 606 to 1,069 s each on 16 vCPUs (AMD EPYC, Intel Xeon)."]}